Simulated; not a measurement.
{"formula": "TiCrRh6", "space_group": "P4/mmm", "property": "altermagnetism and spin splitting", "method": {"name": "r²SCAN", "program": "dft", "known_error": "Its classing of a given order agreed with a second analysis for all 137 antiferromagnets in our tests, so it is as sure as the calculated order and structure."}, "notes": ["In the calculated order, spins are opposed in all of the Cr–Cr pairs at 3.81 Å and in none at 5.38 Å. The real crystal's pattern can be another.", "The remaining notes are on the crystal's structure and ground state.", "r²SCAN puts the magnetic metals Cr, Fe and Co too low in energy beside many of their compounds, so one that has been made can seem unstable, most of all where that element is among its competing phases.", "r²SCAN can give a metal moments that are too large, or that the real one lacks, and can choose the wrong order."], "values": {"is_altermagnet": false, "largest_spin_moment_within_a_sphere_μB": 2.72}, "structure": {"cell": {"a": 5.376, "c": 3.807}, "sites": [["Ti", "1a", 0, 0, 0], ["Cr", "1c", 0.5, 0.5, 0], ["Rh", "2f", 0, 0.5, 0], ["Rh", "4k", 0.2527, 0.2527, 0.5]], "relaxed_in": "r²SCAN", "starting_structure": "a calculated one from the Alexandria database"}, "ground_state": {"method": "r²SCAN", "program": "dft", "energy_above_hull_meV_per_atom": 17, "magnetic_order": "antiferromagnetic"}, "notes_on_the_results": {"notes": ["It isn't an altermagnet, since a translation takes one spin's atoms to the other's, which makes the two spins' bands the same at every k-point. None of the orders that were searched is one."]}}